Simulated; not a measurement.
{"material": "amorphous Bi₆₁Al₃₂Ta₇ oxide", "nominal_atomic_percent": {"Al": 12.45, "Bi": 23.74, "O": 61.09, "Ta": 2.72}, "how_its_cells_were_made": "The learned potential PET-MAD-S 1.6 cooled 6 melts of about 100 atoms (starting temperature 3500 to 4100 K) at 77 to 89 K/ps, with its pressure corrected to DFT's, to 45% of their starting temperature, and then to 300 K in a few ps. VASP, in r²SCAN+rVV10 without spin, then relaxed each glass's atoms and volume at 0 K. Springs kept the hot anions from pairing. So fast a quench leaves more disorder than a real glass has, and the composition may really crystallise or unmix.", "cells": 6, "density": {"method": "The volume that VASP's r²SCAN+rVV10 gave after the learned potential's quench.", "known_error": "It was 4% from the measured density (root mean square) in 45 oxide glasses and dense films.", "g_per_cm3": 7.26}, "thermal_conductivity": {"method": "Calculated by the harmonic theory of Allen and Feldman, in r²SCAN+rVV10 without spin, by our plane-wave PAW DFT code. That relaxed each cell's atoms again at its volume, to 0.003 eV/Å, and found its force constants by perturbation theory, at 500 eV and Γ. They were interpolated to 4×4×4 wavevectors, with the long-ranged forces of the Born charges. A mode's diffusivity sums its couplings to the others by the heat flux, and we gave that sum's delta function a Gaussian's standard deviation of 0.94 to 1 meV, which is four spacings of the lower half of the modes. The modes have Bose–Einstein statistics, and the structure is frozen at every temperature. Anharmonicity, the long free paths of sound waves, any electrons' heat and a film's interfaces are left out.", "known_error": "It usually reads low, and it failed its check on films. For about 55 bulk oxide glasses at room temperature, it gave a median 0.8 of the measured value, and 0.65 to 1.1 for eight in ten. About a quarter of those were measured as diffusivities, which we multiplied by our own heat capacities. For 19 oxide and nitride films the median was 0.8 too, but that range was 0.5 to 1.6, and it predicted the changes between one laboratory's films no better than assuming none. In–Zn and In–Ga–Zn oxides read 0.45 to 0.75, and no oxide of Hf or Zr could be checked. Other temperatures are nearly unchecked, and the cold values can be much lower still, as Si₃N₄'s was at 100 K.", "numerical_tests": "In tests on three to fourteen oxide cells each, other k-points, a higher cutoff or HSE06 moved the value at 300 K by under 2%. Twice the atoms moved Al₂O₃'s by 2%, and SiO₂'s by −1 ± 8%. VASP's force constants, with our own sum, agreed within 3% in two cells.", "cautions": ["Some of these results are doubtful; see the notes after them."], "at_300_k_w_per_m_k": 0.55, "its_standard_error_over_the_cells": 0.007, "by_cell_at_300_k_w_per_m_k": {"1": 0.528, "2": 0.562, "3": 0.527, "4": 0.558, "5": 0.557, "6": 0.57}, "thermal_diffusivity_at_300_k_mm2_per_s": 0.266, "by_temperature_w_per_m_k": {"100 K": 0.29, "150 K": 0.39, "200 K": 0.463, "250 K": 0.514, "300 K": 0.55, "400 K": 0.596, "500 K": 0.621, "600 K": 0.636}, "notes_on_the_results": {"cautions": ["In cells 4 and 5, some interpolated modes away from Γ are imaginary, and are left out."]}}, "minimum_thermal_conductivity": {"method": "Cahill and Pohl's formula, for comparison, with the speeds of sound from Voigt's averages of VASP's r²SCAN+rVV10 elastic constants. For those a learned potential proposed how the ions follow a strain.", "known_error": "For about 75 oxides and nitrides, the value at 300 K was a median 1.0 times the measured one, and 0.7 to 1.6 for eight in ten. Such cells' Young's moduli average about a fifth under the measured ones, so the speeds are probably a tenth low.", "longitudinal_and_transverse_speeds_km_per_s": [3.36, 1.79], "at_300_k_w_per_m_k": 0.59, "at_high_temperature_w_per_m_k": 0.62}, "thermodynamics": {"method": "Our harmonic sums over the same r²SCAN+rVV10 modes of our DFT code, at constant volume.", "known_error": "They weren't checked against measurements. They leave out anharmonicity, expansion, the glass transition and the configurational entropy.", "heat_capacity_j_per_g_k": {"100 K": 0.14, "150 K": 0.192, "200 K": 0.233, "250 K": 0.263, "300 K": 0.285, "400 K": 0.314, "500 K": 0.331, "600 K": 0.341}, "vibrational_entropy_at_300_k_j_per_k_and_mole_of_atoms": 24.0, "zero_point_energy_mev_per_atom": 63.5}, "vibrations": {"method": "Our sums over the same harmonic r²SCAN+rVV10 modes and Allen–Feldman diffusivities of our DFT code, with the cells pooled. A participation ratio is 1 where all atoms share a mode's energy equally.", "known_error": "They weren't checked against measurements. In four cells of various glasses, VASP's wavenumbers agreed within about 5 cm⁻¹ (root mean square). So small a cell describes the lowest band poorly, and overstates a localised mode's participation ratio.", "columns": ["per cent of the modes", "their mean diffusivity in mm²/s", "per cent of the conductivity at 300 K", "their mean participation ratio at Γ", "per cent of the infrared intensity at Γ, by the Born charges of every cell"], "by_wavenumber_per_cm": {"0 to 100": [18.3, 0.317, 27.9, 0.21, 2.4], "100 to 200": [17.6, 0.232, 19.0, 0.32, 10.2], "200 to 300": [14.8, 0.306, 19.5, 0.35, 13.5], "300 to 400": [12.2, 0.281, 13.3, 0.31, 15.3], "400 to 500": [11.3, 0.248, 9.4, 0.27, 16.2], "500 to 600": [8.7, 0.242, 5.9, 0.22, 12.8], "600 to 700": [6.6, 0.185, 2.8, 0.17, 11.4], "700 to 800": [6.2, 0.143, 1.6, 0.11, 11.2], "800 to 900": [3.6, 0.099, 0.5, 0.06, 5.7], "900 to 1000": [0.7, 0.023, 0.0, 0.03, 1.1], "1000 to 1100": [0.1, 0.028, 0.0, 0.02, 0.1]}}, "dielectric_response": {"method": "Perturbation theory in r²SCAN+rVV10 by our DFT code, on a shifted 2×2×2 mesh, with the ions' part from the harmonic modes at Γ. One soft mode can dominate that part in a cell, so these are medians over every cell.", "known_error": "These weren't themselves checked against measurements. In 356 oxide cells both constants were a median 2% above those of a method in VASP, whose static constant erred by about 25% against measured oxides. That one was 1.6 to 1.8 times too high for five of nine films with much La or Zr, and only 0.4 to 0.6 of the four highest measured constants, those of Nb₂O₅, SrTa₂O₆, LaLuO₃ and a bismuth borate.", "electronic_dielectric_constant": 4.53, "static_dielectric_constant": 23.3, "mean_born_charges_e": {"Al": 2.89, "Bi": 3.89, "O": -2.38, "Ta": 6.11}}, "run_times": ["r²SCAN+rVV10 relaxation, perturbation theory with a field and Allen–Feldman sums in our DFT code, 6 runs (98 to 103 atoms): 477 to 1,039 s each on 16 vCPUs (AMD EPYC, Intel Xeon)."]}